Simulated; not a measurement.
{"formula": "TlPdH2F8", "space_group": "P-1", "property": "one free layer's structure and bands, and the energy to peel it off the crystal", "method": {"name": "r²SCAN+rVV10, with HSE06 for the gap that is marked so", "program": "dft", "known_error": "Layers with moments or a Hubbard U are all but untested against measurement, and in our tests of r²SCAN+rVV10 on others its exfoliation energies lay within the wide scatter of measurements for three crystals and 35% under the one measurement for a fourth, the gaps of 11 monolayers were on average a fifth narrower than tunnelling spectra give on a substrate (which itself narrows them), and the ionisation energies of three dichalcogenides were within 0.15 eV of the usual values on a substrate, so that with the narrow gaps their affinities came out 0.4 to 0.6 eV too large, while wide-gap BN's ionisation energy was 1.5 eV too small. Those tests were all without HSE06."}, "notes": ["The layers touch through hydrogen atoms and may be held by hydrogen bonds, which hold none of the crystals in our tests.", "The gap is called direct or indirect in the zone of the layer's magnetic cell.", "Here k is in the reciprocal vectors of the layer's cell.", "The layer's other figures leave out spin–orbit coupling.", "The free layer keeps the order of spins that it has within the crystal, and no other was tried.", "The shortest contact between the crystal's layers is H–F.", "The layer was relaxed with about 14 Å of vacuum between its images, keeping its symmetry, and wasn't tested for distortions or unstable vibrations. Its cell is converged to about 0.3% by its stress, with any steps made between relaxations in fixed cells.", "The space group and the ground state are the bulk crystal's, as are the sizes of the errors in the later notes, though their warnings about the method hold for the layer too.", "The remaining notes are on the crystal's structure and ground state.", "Without a U, the gap in r²SCAN+rVV10 of a compound with moments on an open d shell can be several times too narrow.", "r²SCAN+rVV10 can choose the wrong magnetic order, or give one to a crystal that really has none."], "caution": "Some of these results are doubtful; see the notes after them.", "structure": {"free_layer": {"layer_group_in_its_standard_setting": "p-1", "cell": {"a": 6.67, "b": 11.182, "gamma": 101.29}, "columns": ["element", "x", "y", "height_Å", "moment_within_its_sphere_μB"], "atoms": [["Tl", 0.0, 0.0, 0.0, 0.0], ["Tl", 0.5, 0.0, 0.0, 0.0], ["Pd", 0.0, 0.5, 0.0, 0.57], ["Pd", 0.5, 0.5, 0.0, -0.57], ["H", 0.4905, 0.7405, -0.056, 0.0], ["H", 0.9905, 0.7405, -0.056, 0.0], ["H", 0.0095, 0.2596, 0.056, 0.0], ["H", 0.5095, 0.2596, 0.056, 0.0], ["F", 0.2644, 0.0411, -1.304, 0.0], ["F", 0.7644, 0.0411, -1.304, 0.0], ["F", 0.2388, 0.5389, -1.167, -0.1], ["F", 0.7388, 0.5389, -1.167, 0.1], ["F", 0.437, 0.8099, -0.667, 0.0], ["F", 0.9369, 0.8099, -0.667, 0.0], ["F", 0.4475, 0.3298, -0.629, -0.01], ["F", 0.9475, 0.3298, -0.629, 0.01], ["F", 0.0525, 0.6702, 0.629, 0.01], ["F", 0.5525, 0.6702, 0.629, -0.01], ["F", 0.063, 0.1901, 0.667, 0.0], ["F", 0.5631, 0.1901, 0.667, 0.0], ["F", 0.2612, 0.4611, 1.167, 0.1], ["F", 0.7612, 0.4611, 1.167, -0.1], ["F", 0.2356, 0.9589, 1.304, 0.0], ["F", 0.7356, 0.9589, 1.304, 0.0]], "relaxed_in": "r²SCAN+rVV10"}, "bulk_crystal": {"cell": {"a": 3.414, "b": 4.819, "c": 9.066, "alpha": 74.33, "beta": 80.84, "gamma": 69.29}, "sites": [["Tl", "1a", 0, 0, 0], ["Pd", "1g", 0, 0.5, 0.5], ["H", "2i", 0.0145, 0.7375, 0.7426], ["F", "2i", 0.0824, 0.4688, 0.2844], ["F", "2i", 0.0928, 0.9133, 0.7676], ["F", "2i", 0.37, 0.3027, 0.9604], ["F", "2i", 0.4234, 0.7752, 0.4633]], "relaxed_in": "r²SCAN+rVV10", "starting_structure": "a calculated one from the Alexandria database"}}, "values": {"exfoliation_energy_meV_per_Å2": 20.5, "exfoliation_energy_meV_per_atom": 64, "layer_band_gap_eV": 1.43, "layer_gap_is_direct": null, "layer_least_direct_gap_eV": 1.43, "layer_least_direct_gap_at": "Γ", "layer_band_gap_hse06_eV": 3.07, "layer_band_gap_with_spin_orbit_eV": 1.41, "layer_ionisation_energy_eV": 8.02, "layer_electron_affinity_eV": 6.59, "layer_magnetic_order": "antiferromagnetic", "layer_thickness_between_outermost_nuclei_Å": 2.61, "layer_strain_when_freed_percent": {"least": -5.1, "greatest": 3.4}, "layer_spacing_in_the_crystal_Å": 3.6, "shortest_contact_between_layers_Å": 2.55}, "ground_state": {"method": "r²SCAN+rVV10", "program": "dft", "energy_above_hull_meV_per_atom": 68, "magnetic_order": "antiferromagnetic"}, "notes_on_the_results": {"notes": ["The layer's gap comes out indirect, with its valence top at k = (0, 0.5) and its conduction bottom at Γ, but by under 0.1 eV, too little for the method to settle.", "In HSE06, by the DFT code, at the same positions and without spin–orbit coupling, the layer's gap is 3.07 eV. The crystal's gap in HSE06 is 2.61 eV.", "In the DFT code's r²SCAN+rVV10, the layer's gap is 1.41 eV with spin–orbit coupling and 1.43 eV without. The run with the coupling was started with the spins along the layer's normal.", "The cell given is the layer's magnetic one, with 2 times the area of its chemical cell."]}, "run_times": {"this_property": ["r²SCAN+rVV10 single point, 8 runs (24 atoms, spin-polarised): from 11 s to 23 s (both of those: 8 k-points, cell with vacuum) on 16 vCPUs (Intel Xeon), summing to 2.4 min.", "r²SCAN+rVV10 relaxation in a fixed cell, 9 runs (24 atoms, spin-polarised): from 19 s (8 k-points, cell with vacuum, 3 steps) to 95 s (8 k-points, cell with vacuum, 8 steps) on 16 vCPUs (Intel Xeon), summing to 5.0 min.", "r²SCAN+rVV10 single point with band energies, 5 runs (24 atoms, spin-polarised, cell with vacuum): from 16 s (6 k-points, bands at 12 k-points) to 47 s (8 k-points, bands at 40 k-points) on 16 vCPUs (Intel Xeon), summing to 2.7 min.", "HSE06 single point with band energies (24 atoms, 6 k-points, bands at 2 k-points, spin-polarised, cell with vacuum): 42 s on 32 vCPUs (Intel Xeon).", "HSE06 single point with band energies (24 atoms, 30 k-points, bands at 2 k-points, spin-polarised): 59 s on 16 vCPUs (Intel Xeon).", "r²SCAN+rVV10+SOC single point with band energies (24 atoms, 6 k-points, bands at 12 k-points, cell with vacuum): 64 s on 16 vCPUs (Intel Xeon).", "Together these used 3.6 vCPU-hours."]}}